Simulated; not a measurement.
{"formula": "Mn11Pd21", "space_group": "P4/mmm", "property": "phonon spectrum", "method": {"name": "harmonic phonons by finite displacements in r²SCAN", "program": "The DFT code for the forces and phonopy 4.13 for the interpolation, with our own scripts for the force constants and sums", "known_error": "In our tests on crystals that r²SCAN makes magnetic metals, the highest optical frequency at Γ, without any longitudinal shift, was typically 4% from the measured one and at worst 19% (12 crystals), but it gave a stable ferromagnet (hcp Co) a large imaginary mode in two programs."}, "notes": ["The force constants are from frozen waves at 6 distinct wavevectors, on a superlattice that is at least 14 Å across.", "The electrons are smeared by 0.15 eV, which weakens any anomaly that comes from the Fermi surface.", "The sums over the modes are given whether or not the crystal survives to each temperature, and leave out anharmonicity, thermal expansion, the electrons' part and the spins' part.", "The forces are those of its calculated ferrimagnetic order at 0 K.", "The k-points can move a metal's low modes far: in our tests a denser mesh raised one by half in one metal, and made a large imaginary one real in another.", "An instability that the Fermi surface causes between the calculated wavevectors could be missed, as could a weak one to a uniform strain.", "The Debye temperature is that of a Debye spectrum with the same mean frequency, and can lie far from the usual one, which rests on the sound waves.", "The dispersion's lines are in the reciprocal axes of the conventional cell, and run from Γ up to the wave that doubles the primitive cell. A point with * is interpolated, which is least sure for the lowest branches, and can make a real mode imaginary. Only the lowest and the highest modes are listed, and … stands for the rest.", "The remaining notes are on the crystal's structure and ground state.", "r²SCAN can give a metal moments that are too large, or that the real one lacks, and can choose the wrong order.", "r²SCAN's large moments on Mn made several metals' volumes over 5% too large in our tests."], "values": {"has_imaginary_modes": false, "highest_frequency_cm-1": 236, "optical_frequencies_at_gamma_cm-1": [62, 62, 70, 70, 84, 86, 89, 96, 96, 96, 96, 98, 100, 101, 101, 102, 104, 106, 107, 109, 109, 109, 112, 112, 112, 112, 121, 121, 128, 128, 131, 134, 134, 134, 134, 137, 137, 137, 138, 138, 141, 141, 144, 146, 146, 157, 157, 157, 160, 160, 160, 166, 170, 170, 172, 174, 175, 176, 178, 178, 179, 180, 180, 184, 184, 186, 186, 189, 189, 189, 190, 190, 192, 192, 193, 194, 195, 200, 200, 200, 200, 201, 205, 205, 211, 211, 215, 217, 217, 217, 226, 226, 236], "frequencies_at_zone_boundary_cm-1": {"X": [53, 54, 60, 62, 69, 70, 83, 84, 88, 91, 92, 92, 93, 94, 95, 96, 97, 98, 102, 103, 105, 107, 109, 114, 114, 115, 116, 116, 120, 121, 121, 122, 124, 128, 128, 132, 132, 132, 135, 135, 137, 140, 140, 142, 143, 143, 145, 148, 151, 151, 152, 152, 165, 165, 166, 168, 168, 169, 169, 170, 172, 175, 176, 176, 178, 181, 182, 185, 186, 187, 187, 189, 190, 191, 193, 195, 197, 198, 202, 202, 203, 204, 206, 208, 209, 209, 209, 210, 210, 211, 211, 212, 221, 222, 226, 226], "R": [53, 53, 53, 55, 81, 83, 84, 84, 86, 87, 88, 88, 91, 94, 94, 94, 97, 98, 100, 101, 102, 108, 113, 114, 121, 121, 122, 123, 124, 125, 126, 127, 127, 127, 128, 130, 134, 135, 135, 135, 137, 142, 144, 144, 146, 146, 147, 147, 151, 153, 154, 155, 157, 157, 159, 161, 162, 163, 163, 164, 166, 167, 167, 174, 183, 184, 184, 185, 192, 193, 194, 195, 196, 197, 198, 198, 198, 199, 199, 201, 202, 203, 204, 206, 206, 206, 209, 210, 211, 212, 214, 218, 218, 219, 220, 222], "A": [58, 60, 62, 62, 65, 68, 68, 71, 76, 76, 76, 76, 77, 78, 79, 81, 95, 97, 97, 106, 110, 110, 115, 119, 127, 128, 128, 128, 128, 131, 132, 134, 135, 135, 135, 137, 138, 138, 140, 140, 143, 144, 144, 146, 147, 148, 150, 150, 150, 152, 152, 153, 154, 154, 154, 156, 161, 161, 161, 162, 170, 170, 173, 175, 182, 182, 183, 186, 186, 187, 188, 188, 195, 196, 199, 200, 200, 201, 201, 201, 202, 202, 202, 204, 206, 206, 211, 211, 211, 211, 214, 218, 218, 219, 219, 227], "M": [59, 59, 61, 64, 83, 85, 87, 87, 88, 88, 90, 93, 94, 94, 94, 94, 95, 95, 98, 104, 106, 110, 114, 114, 117, 117, 123, 124, 124, 125, 125, 126, 127, 127, 127, 132, 132, 132, 132, 135, 135, 136, 136, 138, 142, 142, 142, 143, 150, 150, 152, 152, 152, 153, 154, 159, 163, 163, 164, 165, 170, 177, 177, 178, 183, 183, 189, 189, 190, 194, 196, 198, 198, 198, 198, 198, 199, 200, 202, 202, 202, 202, 205, 206, 206, 206, 206, 208, 208, 210, 215, 217, 217, 218, 218, 226], "Z": [64, 64, 64, 64, 84, 85, 86, 86, 86, 91, 91, 93, 95, 96, 96, 96, 97, 97, 99, 100, 104, 105, 112, 112, 112, 116, 116, 118, 122, 122, 122, 123, 126, 130, 130, 130, 131, 131, 132, 132, 135, 137, 138, 139, 139, 140, 141, 144, 144, 146, 151, 151, 157, 157, 161, 161, 169, 174, 174, 174, 178, 182, 182, 182, 183, 183, 183, 184, 186, 189, 189, 189, 190, 192, 192, 195, 195, 199, 199, 202, 203, 203, 206, 206, 206, 207, 207, 207, 207, 208, 212, 215, 222, 224, 224, 224]}, "dispersion_cm-1": {"(ζ, 0, 0)": {"ζ = 0": [0, 0, 0, 62, 62, 70, 70, 84, 85, 89, 96, 96, 96, 96, 98, 100, 101, 101, 102, 104, 106, 107, "…", 215, 217, 217, 217, 226, 226, 236], "ζ = 1/4*": [28, 32, 47, 64, 68, 70, 77, 82, 85, 88, 89, 90, 95, 96, 98, "…", 216, 217, 224, 224, 233], "ζ = 1/2": [53, 54, 60, 62, 69, 70, 83, 84, 88, 91, 92, 92, 93, 94, 95, "…", 212, 221, 222, 226, 226]}, "(ζ, ζ, 0)": {"ζ = 0": [0, 0, 0, 62, 62, 70, 70, 84, 85, 89, 96, 96, 96, 96, 98, 100, 101, 101, 102, 104, 106, 107, "…", 215, 217, 217, 217, 226, 226, 236], "ζ = 1/4*": [31, 45, 68, 72, 72, 73, 74, 80, 82, 83, 89, 91, 92, 93, 96, "…", 214, 215, 220, 225, 231], "ζ = 1/2": [59, 59, 61, 64, 83, 85, 87, 87, 88, 88, 90, 93, 94, 94, 94, 94, 95, 95, 98, 104, "…", 215, 217, 217, 218, 218, 226]}, "(0, 0, ζ)": {"ζ = 0": [0, 0, 0, 62, 62, 70, 70, 84, 85, 89, 96, 96, 96, 96, 98, 100, 101, 101, 102, 104, 106, 107, "…", 215, 217, 217, 217, 226, 226, 236], "ζ = 1/4*": [34, 34, 49, 73, 73, 76, 76, 84, 85, 87, 87, 88, 97, 99, 99, 100, 101, 105, 105, 105, 105, "…", 214, 214, 215, 215, 225, 225, 232], "ζ = 1/2": [64, 64, 64, 64, 84, 85, 86, 86, 86, 91, 91, 93, 95, 96, 96, 96, 97, 97, 99, 100, 104, "…", 212, 215, 221, 224, 224, 224]}}, "density_of_states": {"bin_width_cm-1": 20, "percent_of_modes": [0, 0, 2, 6, 10, 10, 16, 12, 11, 14, 16, 3]}, "mean_frequency_cm-1": 149, "mean_frequency_by_element_cm-1": {"Mn": 171, "Pd": 138}, "debye_temperature_of_the_mean_frequency_K": 286, "widest_gap_cm-1": 0, "zero_point_energy_meV_per_atom": 27.7, "vibrational_free_energy_meV_per_atom": {"50 K": 27, "100 K": 23, "200 K": 3, "298 K": -28, "600 K": -168, "1000 K": -413}, "vibrational_entropy_J_per_K_mol_atoms": {"50 K": 3.2, "100 K": 11.9, "200 K": 25.9, "298 K": 35.2, "600 K": 52.2, "1000 K": 64.8}, "isochoric_heat_capacity_J_per_K_mol_atoms": {"50 K": 7.6, "100 K": 17.1, "200 K": 22.5, "298 K": 23.8, "600 K": 24.7, "1000 K": 24.8}, "isochoric_specific_heat_at_298_K_J_per_g_K": 0.268, "mean_on_site_force_constant_N_per_m": {"Mn": 99, "Pd": 133}, "rms_displacement_along_one_axis_at_298_K_Å": {"Mn": 0.081, "Pd": 0.077}, "rms_displacement_along_one_axis_at_0_K_Å": {"Mn": 0.044, "Pd": 0.036}, "rms_displacement_by_axis_at_298_K_Å": {"Mn": {"c": 0.08, "perpendicular to c": 0.082}, "Pd": {"c": 0.079, "perpendicular to c": 0.075}}}, "structure": {"cell": {"a": 7.974, "c": 7.47}, "sites": [["Mn", "1a", 0, 0, 0], ["Mn", "2e", 0, 0.5, 0.5], ["Mn", "4j", 0.2572, 0.2572, 0], ["Mn", "4k", 0.2473, 0.2473, 0.5], ["Pd", "1b", 0, 0, 0.5], ["Pd", "1c", 0.5, 0.5, 0], ["Pd", "1d", 0.5, 0.5, 0.5], ["Pd", "2f", 0, 0.5, 0], ["Pd", "8s", 0.249, 0, 0.247], ["Pd", "8t", 0.2469, 0.5, 0.258]], "relaxed_in": "r²SCAN", "starting_structure": "a calculated one from the Materials Project"}, "ground_state": {"method": "r²SCAN", "program": "dft", "energy_above_hull_meV_per_atom": 22, "magnetic_order": "ferrimagnetic"}, "notes_on_the_results": {"notes": ["The zone's boundary is listed only where a wave doubles the cell. The softest mode there has 84% of its kinetic energy on Pd and 16% on Mn, and moves the atoms mostly perpendicular to c. Pd moves furthest.", "The spectrum has no gap wider than 6 cm⁻¹."]}, "run_times": {"this_property": ["r²SCAN single point, 58 runs (spin-polarised): from 69 s (32 atoms, 128 k-points) to 12 min (64 atoms, 64 k-points) on 16 vCPUs (AMD EPYC), summing to 7.4 h.", "r²SCAN single point, 19 runs (64 atoms, 64 k-points, spin-polarised): 4.8 to 7.1 min each on 32 vCPUs (AMD EPYC), summing to 1.8 h.", "phonopy, phonon spectrum and thermal properties from given force constants (32 atoms): 3 s on 4 vCPUs (AMD EPYC).", "phonopy, phonon density of states from given force constants (32 atoms): 2 s on 4 vCPUs (AMD EPYC).", "phonopy, phonon dispersion from given force constants (32 atoms): 2 s on 4 vCPUs (AMD EPYC).", "Together these used 176 vCPU-hours."]}}